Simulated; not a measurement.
{"formula": "Ba2Ca2BiAsO", "space_group": "I4mm", "property": "Seebeck coefficient against doping and temperature", "of": {"carriers": "electrons"}, "method": {"name": "Boltzmann equation at a constant relaxation time, on r²SCAN's bands with spin–orbit coupling and without rVV10", "program": "The DFT code and BoltzTraP2 26.3.1", "known_error": "In our tests on 18 doped crystals with gaps under 1 eV in r²SCAN, it missed 76 measured coefficients by 24 μV/K in the median, and nine in ten by under 100. Our checks add no k-points between the lines that a note describes, so a value can occasionally be off by several times what they show, above all where many bands cross near an edge, as in a supercell."}, "notes": ["The undoped values hang on the gap, and the coefficient above all on the assumption that electrons and holes have the same relaxation time. At 300 K they hold only for a perfect crystal, since a real one's defects can outnumber so few carriers.", "Each mass is that of one parabolic band with as many electrons and the same conductivity or Seebeck coefficient. Those are of the electrons alone, and count the undoped crystal's own among them.", "The values without an axis are for grains of all orientations side by side.", "While one sign of carrier conducts, the coefficient depends on how the relaxation time changes with energy, and not on its length. The second set of values has scattering in proportion to the density of states, which in doped crystals missed measurements by more, nearly always falling short, and sometimes had the wrong sign.", "The highest power factor is sought among the dopings of 10¹⁷ to 10²¹ per cm³ that give the coefficient the carriers' own sign, and leave the Fermi level within 0.5 eV of the gap.", "Doping only moves the Fermi level in the static crystal's bands, which is crude at 10²¹ per cm³. Phonon drag and polarons are left out, and whether the crystal can be so doped or so heated isn't calculated.", "The remaining notes are on the crystal's structure and ground state.", "The ground state's two gaps alone don't show whether spin–orbit coupling has inverted the bands.", "Without spin–orbit coupling, the gap in r²SCAN+rVV10 of a compound of Pb, Bi or Po can be far wider than the real one, as it is in PbTe and Bi₂Te₃.", "With spin–orbit coupling a gap in r²SCAN+rVV10 is usually too narrow, unless the bands are inverted, so it needn't be nearer the real one than the gap without."], "caution": "Some of these results are doubtful; see the notes after them.", "structure": {"cell": {"a": 4.805, "c": 17.483}, "sites": [["Ba", "2a", 0, 0, 0], ["Ba", "2a", 0, 0, 0.3368], ["Ca", "4b", 0, 0.5, 0.1577], ["Bi", "2a", 0, 0, 0.7905], ["As", "2a", 0, 0, 0.5391], ["O", "2a", 0, 0, 0.1545]], "relaxed_in": "r²SCAN+rVV10", "starting_structure": "a calculated one from the Open Quantum Materials Database"}, "values": {"net_doping_per_cm3": [1e+18, 1e+19, 1e+20, 1e+21], "seebeck_coefficient_microvolt_per_K": {"300 K": [-309, -139, -47, null], "600 K": [-110, -216, -92, null], "900 K": [-27, -148, -130, null]}, "seebeck_coefficient_with_scattering_by_density_of_states_microvolt_per_K": {"300 K": [-249, -82, -1, null], "600 K": [-148, -147, -25, null], "900 K": [-69, -120, -54, null]}, "seebeck_coefficient_by_axis_microvolt_per_K": {"a": {"300 K": [-309, -139, -49, null], "600 K": [-103, -216, -95, null], "900 K": [-21, -146, -133, null]}, "c": {"300 K": [-321, -147, -17, null], "600 K": [-284, -213, -32, null], "900 K": [-215, -208, -59, null]}}, "conductivity_over_relaxation_time_1e18_per_ohm_m_s": {"300 K": [0.15, 1.3, 8.1, null], "600 K": [0.33, 1.1, 7.5, null], "900 K": [1.1, 1.4, 6.8, null]}, "conductivity_over_relaxation_time_by_axis_1e18_per_ohm_m_s": {"a": {"300 K": [0.21, 1.9, 12, null], "600 K": [0.47, 1.6, 11, null], "900 K": [1.6, 2.0, 9.9, null]}, "c": {"300 K": [0.021, 0.2, 1.2, null], "600 K": [0.037, 0.16, 0.9, null], "900 K": [0.095, 0.16, 0.69, null]}}, "undoped_seebeck_coefficient_microvolt_per_K": {"300 K": -16, "600 K": -9, "900 K": -8}, "undoped_seebeck_coefficient_with_scattering_by_density_of_states_microvolt_per_K": {"300 K": -153, "600 K": -92, "900 K": -58}, "undoped_seebeck_coefficient_by_axis_microvolt_per_K": {"a": {"300 K": -6, "600 K": -1, "900 K": -2}, "c": {"300 K": -302, "600 K": -260, "900 K": -212}}, "undoped_conductivity_over_relaxation_time_1e18_per_ohm_m_s": {"300 K": 0.012, "600 K": 0.3, "900 K": 1.1}, "undoped_conductivity_over_relaxation_time_by_axis_1e18_per_ohm_m_s": {"a": {"300 K": 0.017, "600 K": 0.44, "900 K": 1.6}, "c": {"300 K": 0.0012, "600 K": 0.029, "900 K": 0.09}}, "undoped_carriers_of_each_sign_per_cm3": {"300 K": 4.2e+16, "600 K": 1.4e+18, "900 K": 6.6e+18}, "fermi_level_above_the_conduction_band_bottom_eV": {"300 K": [-0.03, 0.05, 0.22, null], "600 K": [-0.09, 0.01, 0.2, null], "900 K": [-0.09, -0.04, 0.17, null]}, "conductivity_mass_in_electron_masses": {"300 K": [0.19, 0.22, 0.35, null], "600 K": [0.25, 0.26, 0.37, null], "900 K": [0.32, 0.33, 0.41, null]}, "seebeck_mass_in_electron_masses": {"300 K": [0.24, 0.25, 0.34, null], "600 K": [0.28, 0.29, 0.35, null], "900 K": [0.32, 0.32, 0.37, null]}, "highest_power_factor_over_relaxation_time_1e10_W_per_m_K2_s": {"300 K": 2.5, "600 K": 6.8, "900 K": 12}, "doping_at_that_power_factor_per_cm3": {"300 K": 1e+19, "600 K": 4e+19, "900 K": 1e+20}, "seebeck_coefficient_at_that_power_factor_microvolt_per_K": {"300 K": -134, "600 K": -131, "900 K": -128}, "gap_of_these_bands_eV": 0.24}, "ground_state": {"method": "r²SCAN+rVV10", "program": "dft", "energy_above_hull_meV_per_atom": 13, "magnetic_order": "none"}, "notes_on_the_results": {"notes": ["The undoped crystal's own electrons and holes change the coefficient by 10 μV/K or more up to 10¹⁹ per cm³ at 600 K and up to 10¹⁹ at 900 K, and the second set's often at heavier doping and lower temperature too. Those values hang on the gap, and on giving electrons and holes the same relaxation time. r²SCAN usually makes a gap too narrow. HSE06 gives these bands a gap of 0.39 eV.", "The bands have a gap of 0.24 eV, against a gap of 0.68 eV without spin–orbit coupling.", "Within 0.3 eV of their bottom, the conduction bands have minima at the zone-boundary point k = (0, 0, 1) (one valley). Here k is in the reciprocal axes of the conventional cell. Valleys with a barrier of under 15 meV between them count as one. Where two bands cross, the interpolation can make the crossing look like a valley.", "The sums count the calculated bands' states within 1.2 eV of the band edges, with BoltzTraP2's limit on the Fermi function's argument (fd._FD_XMAX) set to 60. For the second set, our script finds the mean squared velocity at each energy in bins of 0.005 meV, on up to eight randomly shifted k-meshes.", "BoltzTraP2 interpolated the bands from 166 k-points that symmetry leaves distinct, and misses further points near the edges by about 1 meV. The crystal's lattice planes lie up to 8.7 Å apart, so each k-point near a band edge was put on a line of 12 across the zone, at right angles to those planes. As a check, the sums were repeated with lines of half as many, and with a Fourier series that is smoother from one line to the next, and on a coarser mesh of the interpolated bands, each time with other random shifts. That changes the given tables of Seebeck coefficients and conductivities by 1% or less, with a coefficient's size taken as at least 86 μV/K and at most 500.", "A null Seebeck coefficient at one doping is where the Fermi level would lie over 0.5 eV beyond the gap, which wasn't calculated."]}, "run_times": {"this_property": ["r²SCAN single point, 2 runs (7 atoms): 8 s (75 k-points) and 14 s (243 k-points) on 4 vCPUs (AMD EPYC).", "r²SCAN single point with band energies, 6 runs (7 atoms, 147 k-points): from 8 s (bands at 6 k-points) to 66 s (bands at 66 k-points) on 4 vCPUs (AMD EPYC), summing to 2.1 min.", "r²SCAN+SOC single point with band energies, 4 runs (7 atoms, 100 k-points): from 6 s (bands at 15 k-points) to 9 s (bands at 43 k-points) on 16 vCPUs (AMD EPYC), summing to 31 s.", "r²SCAN+SOC single point with band energies (7 atoms, 100 k-points, bands at 69 k-points): 66 s on 4 vCPUs (Intel Xeon).", "BoltzTraP2, band interpolation and Boltzmann transport, 4 runs (7 atoms, 12 bands): from 19 s to 55 s (both of those: 166 irreducible k-points) on 4 vCPUs (AMD EPYC), summing to 2.4 min.", "BoltzTraP2, band interpolation and search for valleys (7 atoms, 12 bands, 103 irreducible k-points): 6 s on 4 vCPUs (Intel Xeon).", "Together these used 33 vCPU-minutes."]}}